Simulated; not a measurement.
{"formula": "Tl4CeY3Se8", "space_group": "R-3m", "property": "magnetic ground state among collinear orders", "method": {"name": "r²SCAN+rVV10", "program": "dft", "known_error": "On compounds of Ce, Yb and the actinides in our tests, it told rightly whether a magnet has a net moment or is an antiferromagnet in 29 of 41, and gave moments to 30 of 43 that have no magnetic order."}, "notes": ["The moments are spins alone, and a site's is that within a sphere whose radius is about 0.4 of its atom's shortest bond.", "The values with spin–orbit coupling rest on a further run, with no atom moved and the spins started along c. All the others leave it out. A small change in Ce's spin doesn't show that the coupling matters little.", "r²SCAN leaves the 4f electron of trivalent Ce at the Fermi level, which can make an insulator a metal. A partly filled 4f shell has several states in r²SCAN, and a calculation can end in one that is up to 0.1 eV per atom above the lowest.", "The moment on Ce is the spin alone, without the orbital moment, which opposes the spin and is usually larger."], "caution": "Some of these results are doubtful; see the notes after them.", "values": {"magnetic_order": "ferromagnetic", "kind_of_order_is_decided_in_this_method": false, "net_moment_μB_per_formula_unit": 1.0, "magnetisation_T": 0.025, "site_moments_μB": {"Ce": 1.01}, "with_spin_orbit": {"sizes_of_spin_moments_μB": {"Ce": 1.0}, "net_spin_moment_μB_per_formula_unit": 0.99}, "without_it_on_the_same_k_points": {"sizes_of_spin_moments_μB": {"Ce": 1.01}, "net_spin_moment_μB_per_formula_unit": 1.0}, "list_of_orders": [{"order": "spins opposed in 2/3 of the Ce–Ce pairs at 8.38 Å and 1/3 at 9.07 Å", "energy_meV_per_magnetic_atom": -0.2}, {"order": "spins opposed in 2/3 of the Ce–Ce pairs at 8.38 Å and 2/3 at 9.07 Å", "energy_meV_per_magnetic_atom": -0.1}, {"order": "spins opposed in 1/3 of the Ce–Ce pairs at 8.38 Å and 1/3 at 9.07 Å", "energy_meV_per_magnetic_atom": -0.1}, {"order": "parallel spins", "energy_meV_per_magnetic_atom": 0}]}, "structure": {"cell": {"a": 8.379, "c": 23.026}, "sites": [["Tl", "3a", 0, 0, 0], ["Tl", "9e", 0.5, 0, 0], ["Ce", "3b", 0, 0, 0.5], ["Y", "9d", 0.5, 0, 0.5], ["Se", "6c", 0, 0, 0.2352], ["Se", "18h", 0.1624, 0.8376, 0.0971]], "relaxed_in": "r²SCAN+rVV10", "starting_structure": "a calculated one from the Alexandria database"}, "ground_state": {"method": "r²SCAN+rVV10", "program": "dft", "energy_above_hull_meV_per_atom": 4}, "notes_on_the_results": {"notes": ["By their coarse meshes of k-points, the list's energies can be several meV off.", "The magnetic order is undecided, since the lowest states are too close to rank with confidence. One of them has opposed spins and no net moment, and the values are for another.", "No state is clearly lower than this one, of those found from six collinear starts. The list's distances and energies, per Ce, are from rougher runs with fewer k-points, on the structure relaxed from parallel spins. With the full k-points, and relaxed only where that promised a gain, the best other state lies 0.3 meV per Ce lower. That is so slight that parallel spins are shown by convention. The gap depends on the order: in r²SCAN+rVV10 and on the same k-points, another state, with opposed spins and no net moment, has a gap that is 0.06 eV wider. The list leaves out further states, from +160 up.", "Beside the open 4f shell of trivalent Ce, the gap in r²SCAN+rVV10 usually opens at the 4f levels, and one of this size was typically a third of HSE06's in our tests."]}}